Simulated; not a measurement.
{"series": "the step X–H → bare X + H in a nearby bond (X is the site's own atom), at the dangling bonds in a stack of SiO₂ on Si(001) (model 2)", "what_changes": "the site", "about": "These values are gathered from the members' own records, and the series may have further members that aren't given here. A pair of members is compared in the methods that have both. The methods disagree on it if two put it in opposite orders, each by more than any stated margin, and it's otherwise too close to tell if one is within that margin. Signs are counted likewise. A percentage is null where the mean size is within the margin. Agreement between methods doesn't show that they're right.", "quantities": [{"quantity": "the barrier from the start, in eV", "methods_and_checks": ["Plane-wave PAW DFT, with waves that fade out about a cutoff of 510 eV and end at 561, the one k-point (¼, ¼, ¼) and 0.01 eV of Gaussian smearing. A learned potential proposed each route, and r²SCAN and HSE06 each relaxed its ends and its elastic band, unless a member's note says otherwise. The other hybrids are single points on HSE06's path, and the other functionals on r²SCAN's. Each member has its own lowest route, so the partner atoms can differ, as well as what the series changes. A route has a start and an end. Each is this route's own local minimum, with the reactants or the products side by side, and their lowest form can lie well under it. Against 10 measured activation energies of H₂'s reaction with dangling bonds and of the H's loss, with zero-point terms, HSE06 was 0.35 eV off on average (16% of their size). That missed our marks, but beat predicting no change between like cases. The others' mean misses were: HISS 0.36 eV (17%), r²SCAN 0.39 eV (18%). At the Si and Ge of a channel, its barriers counted from H₂ in the gas were on average 0.33 eV too low (21%), and its energies to free an H atom 0.48 eV too high (18%). Some of the measured barriers count from H₂ dissolved in the oxide, which could move that first error by 0.1 eV (6%) either way. Those are all in Si, SiGe, SiC or SiO₂, and no other material's, passivant's or step's energy was checked."], "members": [{"member": "a dangling bond on O, backed by one Si, at H143, 3.4 Å into the amorphous SiO₂ from interface 2, Si(001) under SiO₂", "note": "In HSE06 and r²SCAN the program warned that an end may lie above its minimum, which would make the barrier from it too low. In HSE06 the path dips at least 0.13 eV under its end on that side of the top, so the barrier from that dip is higher.", "HSE06": 3.72, "HISS": 3.89, "r²SCAN": 3.52, "RPBE": 3.57}, {"member": "a dangling bond on Si, backed by three Si (a centre of the Pb family), at H132, 1.1 Å into the Si from interface 1, Si(001) under SiO₂", "HSE06": 2.67, "HISS": 2.94, "r²SCAN": 2.55, "RPBE": 2.43}, {"member": "a dangling bond on Si, backed by two O and one Si, at H134, 0.9 Å into the amorphous SiO₂ from interface 1, Si(001) under SiO₂", "note": "In HSE06 the path from the end has to climb at least 1.01 eV out of a well past the top, which is more than its barrier. So no rate is given that way. In HSE06 the path passes a well of at least 1.01 eV, so it is more than one step, and only one of its tops was climbed. In r²SCAN the path from the end has to climb at least 0.89 eV out of a well past the top, which is more than its barrier. So no rate is given that way. In r²SCAN the path passes a well of at least 0.89 eV, so it is more than one step, and only one of its tops was climbed. The two paths differ in whether Si126–Si133 changes, so some of the functionals' spread may come from that.", "HSE06": 3.05, "HISS": 3.3, "r²SCAN": 3.03, "RPBE": 2.89}], "agreement": {"margin": 0.05, "all methods": {"on_each_member's_sign": {"agree": 3, "disagree": 0}, "on_each_pair's_order": {"agree": 3, "disagree": 0}}, "HISS against HSE06": {"on_each_member's_sign": {"agree": 3, "disagree": 0}, "on_each_pair's_order": {"agree": 3, "disagree": 0}, "mean_difference": 0.23, "mean_absolute_difference_as_percent_of_the_mean_size": 7.3, "mean_absolute_difference_in_changes_between_members_as_percent_of_their_mean_size": 9.5}, "r²SCAN against HSE06": {"on_each_member's_sign": {"agree": 3, "disagree": 0}, "on_each_pair's_order": {"agree": 3, "disagree": 0}, "mean_difference": -0.113, "mean_absolute_difference_as_percent_of_the_mean_size": 3.6, "mean_absolute_difference_in_changes_between_members_as_percent_of_their_mean_size": 17.1}, "RPBE against HSE06": {"on_each_member's_sign": {"agree": 3, "disagree": 0}, "on_each_pair's_order": {"agree": 3, "disagree": 0}, "mean_difference": -0.183, "mean_absolute_difference_as_percent_of_the_mean_size": 5.8, "mean_absolute_difference_in_changes_between_members_as_percent_of_their_mean_size": 8.6}}}, {"quantity": "the reverse barrier, in eV", "methods_and_checks": ["Plane-wave PAW DFT, with waves that fade out about a cutoff of 510 eV and end at 561, the one k-point (¼, ¼, ¼) and 0.01 eV of Gaussian smearing. A learned potential proposed each route, and r²SCAN and HSE06 each relaxed its ends and its elastic band, unless a member's note says otherwise. The other hybrids are single points on HSE06's path, and the other functionals on r²SCAN's. Each member has its own lowest route, so the partner atoms can differ, as well as what the series changes. A route has a start and an end. Each is this route's own local minimum, with the reactants or the products side by side, and their lowest form can lie well under it. Against 10 measured activation energies of H₂'s reaction with dangling bonds and of the H's loss, with zero-point terms, HSE06 was 0.35 eV off on average (16% of their size). That missed our marks, but beat predicting no change between like cases. The others' mean misses were: HISS 0.36 eV (17%), r²SCAN 0.39 eV (18%). At the Si and Ge of a channel, its barriers counted from H₂ in the gas were on average 0.33 eV too low (21%), and its energies to free an H atom 0.48 eV too high (18%). Some of the measured barriers count from H₂ dissolved in the oxide, which could move that first error by 0.1 eV (6%) either way. Those are all in Si, SiGe, SiC or SiO₂, and no other material's, passivant's or step's energy was checked."], "members": [{"member": "a dangling bond on O, backed by one Si, at H143, 3.4 Å into the amorphous SiO₂ from interface 2, Si(001) under SiO₂", "note": "In HSE06 and r²SCAN the program warned that an end may lie above its minimum, which would make the barrier from it too low. In HSE06 the path dips at least 0.13 eV under its end on that side of the top, so the barrier from that dip is higher.", "HSE06": 0.46, "HISS": 0.51, "r²SCAN": 0.44, "RPBE": 0.54}, {"member": "a dangling bond on Si, backed by three Si (a centre of the Pb family), at H132, 1.1 Å into the Si from interface 1, Si(001) under SiO₂", "HSE06": 0.69, "HISS": 0.79, "r²SCAN": 0.67, "RPBE": 0.61}, {"member": "a dangling bond on Si, backed by two O and one Si, at H134, 0.9 Å into the amorphous SiO₂ from interface 1, Si(001) under SiO₂", "note": "In HSE06 the path from the end has to climb at least 1.01 eV out of a well past the top, which is more than its barrier. So no rate is given that way. In HSE06 the path passes a well of at least 1.01 eV, so it is more than one step, and only one of its tops was climbed. In r²SCAN the path from the end has to climb at least 0.89 eV out of a well past the top, which is more than its barrier. So no rate is given that way. In r²SCAN the path passes a well of at least 0.89 eV, so it is more than one step, and only one of its tops was climbed. The two paths differ in whether Si126–Si133 changes, so some of the functionals' spread may come from that.", "HSE06": 0.4, "HISS": 0.46, "r²SCAN": 0.41, "RPBE": 0.37}], "agreement": {"margin": 0.05, "all methods": {"on_each_member's_sign": {"agree": 3, "disagree": 0}, "on_each_pair's_order": {"agree": 2, "disagree": 0, "too_close_to_tell": 1}}, "HISS against HSE06": {"on_each_member's_sign": {"agree": 3, "disagree": 0}, "on_each_pair's_order": {"agree": 2, "disagree": 0, "too_close_to_tell": 1}, "mean_difference": 0.07, "mean_absolute_difference_as_percent_of_the_mean_size": 13.5, "mean_absolute_difference_in_changes_between_members_as_percent_of_their_mean_size": 17.2}, "r²SCAN against HSE06": {"on_each_member's_sign": {"agree": 3, "disagree": 0}, "on_each_pair's_order": {"agree": 2, "disagree": 0, "too_close_to_tell": 1}, "mean_difference": -0.01, "mean_absolute_difference_as_percent_of_the_mean_size": 3.2, "mean_absolute_difference_in_changes_between_members_as_percent_of_their_mean_size": 10.3}, "RPBE against HSE06": {"on_each_member's_sign": {"agree": 3, "disagree": 0}, "on_each_pair's_order": {"agree": 3, "disagree": 0}, "mean_difference": -0.01, "mean_absolute_difference_as_percent_of_the_mean_size": 12.3, "mean_absolute_difference_in_changes_between_members_as_percent_of_their_mean_size": 55.2}}}, {"quantity": "the reaction energy, in eV", "methods_and_checks": ["Plane-wave PAW DFT, with waves that fade out about a cutoff of 510 eV and end at 561, the one k-point (¼, ¼, ¼) and 0.01 eV of Gaussian smearing. A learned potential proposed each route, and r²SCAN and HSE06 each relaxed its ends and its elastic band, unless a member's note says otherwise. The other hybrids are single points on HSE06's path, and the other functionals on r²SCAN's. Each member has its own lowest route, so the partner atoms can differ, as well as what the series changes. A route has a start and an end. Each is this route's own local minimum, with the reactants or the products side by side, and their lowest form can lie well under it. Against 10 measured activation energies of H₂'s reaction with dangling bonds and of the H's loss, with zero-point terms, HSE06 was 0.35 eV off on average (16% of their size). That missed our marks, but beat predicting no change between like cases. The others' mean misses were: HISS 0.36 eV (17%), r²SCAN 0.39 eV (18%). At the Si and Ge of a channel, its barriers counted from H₂ in the gas were on average 0.33 eV too low (21%), and its energies to free an H atom 0.48 eV too high (18%). Some of the measured barriers count from H₂ dissolved in the oxide, which could move that first error by 0.1 eV (6%) either way. Those are all in Si, SiGe, SiC or SiO₂, and no other material's, passivant's or step's energy was checked."], "members": [{"member": "a dangling bond on O, backed by one Si, at H143, 3.4 Å into the amorphous SiO₂ from interface 2, Si(001) under SiO₂", "note": "In HSE06 and r²SCAN the program warned that an end may lie above its minimum, which would make the barrier from it too low. In HSE06 the path dips at least 0.13 eV under its end on that side of the top, so the barrier from that dip is higher.", "HSE06": 3.26, "HISS": 3.39, "r²SCAN": 3.08, "RPBE": 3.03}, {"member": "a dangling bond on Si, backed by three Si (a centre of the Pb family), at H132, 1.1 Å into the Si from interface 1, Si(001) under SiO₂", "HSE06": 1.98, "HISS": 2.14, "r²SCAN": 1.89, "RPBE": 1.82}, {"member": "a dangling bond on Si, backed by two O and one Si, at H134, 0.9 Å into the amorphous SiO₂ from interface 1, Si(001) under SiO₂", "note": "In HSE06 the path from the end has to climb at least 1.01 eV out of a well past the top, which is more than its barrier. So no rate is given that way. In HSE06 the path passes a well of at least 1.01 eV, so it is more than one step, and only one of its tops was climbed. In r²SCAN the path from the end has to climb at least 0.89 eV out of a well past the top, which is more than its barrier. So no rate is given that way. In r²SCAN the path passes a well of at least 0.89 eV, so it is more than one step, and only one of its tops was climbed. The two paths differ in whether Si126–Si133 changes, so some of the functionals' spread may come from that.", "HSE06": 2.65, "HISS": 2.84, "r²SCAN": 2.62, "RPBE": 2.52}], "agreement": {"margin": 0.05, "all methods": {"on_each_member's_sign": {"agree": 3, "disagree": 0}, "on_each_pair's_order": {"agree": 3, "disagree": 0}}, "HISS against HSE06": {"on_each_member's_sign": {"agree": 3, "disagree": 0}, "on_each_pair's_order": {"agree": 3, "disagree": 0}, "mean_difference": 0.16, "mean_absolute_difference_as_percent_of_the_mean_size": 6.1, "mean_absolute_difference_in_changes_between_members_as_percent_of_their_mean_size": 4.7}, "r²SCAN against HSE06": {"on_each_member's_sign": {"agree": 3, "disagree": 0}, "on_each_pair's_order": {"agree": 3, "disagree": 0}, "mean_difference": -0.1, "mean_absolute_difference_as_percent_of_the_mean_size": 3.8, "mean_absolute_difference_in_changes_between_members_as_percent_of_their_mean_size": 11.7}, "RPBE against HSE06": {"on_each_member's_sign": {"agree": 3, "disagree": 0}, "on_each_pair's_order": {"agree": 3, "disagree": 0}, "mean_difference": -0.173, "mean_absolute_difference_as_percent_of_the_mean_size": 6.6, "mean_absolute_difference_in_changes_between_members_as_percent_of_their_mean_size": 7.8}}}, {"quantity": "the top's height over the separated reactants, with the site neutral, any molecule in the gas and any carrier at the band edge of Si, in eV", "methods_and_checks": ["Plane-wave PAW DFT, with waves that fade out about a cutoff of 510 eV and end at 561, the one k-point (¼, ¼, ¼) and 0.01 eV of Gaussian smearing. A learned potential proposed each route, and r²SCAN and HSE06 each relaxed its ends and its elastic band, unless a member's note says otherwise. The other hybrids are single points on HSE06's path, and the other functionals on r²SCAN's. Each member has its own lowest route, so the partner atoms can differ, as well as what the series changes. A route has a start and an end. Each is this route's own local minimum, with the reactants or the products side by side, and their lowest form can lie well under it. Against 10 measured activation energies of H₂'s reaction with dangling bonds and of the H's loss, with zero-point terms, HSE06 was 0.35 eV off on average (16% of their size). That missed our marks, but beat predicting no change between like cases. The others' mean misses were: HISS 0.36 eV (17%), r²SCAN 0.39 eV (18%). At the Si and Ge of a channel, its barriers counted from H₂ in the gas were on average 0.33 eV too low (21%), and its energies to free an H atom 0.48 eV too high (18%). Some of the measured barriers count from H₂ dissolved in the oxide, which could move that first error by 0.1 eV (6%) either way. Those are all in Si, SiGe, SiC or SiO₂, and no other material's, passivant's or step's energy was checked."], "members": [{"member": "a dangling bond on O, backed by one Si, at H143, 3.4 Å into the amorphous SiO₂ from interface 2, Si(001) under SiO₂", "note": "In HSE06 and r²SCAN the program warned that an end may lie above its minimum, which would make the barrier from it too low. In HSE06 the path dips at least 0.13 eV under its end on that side of the top, so the barrier from that dip is higher.", "HSE06": 3.73, "HISS": 3.9, "r²SCAN": 3.54, "RPBE": 3.59}, {"member": "a dangling bond on Si, backed by three Si (a centre of the Pb family), at H132, 1.1 Å into the Si from interface 1, Si(001) under SiO₂", "HSE06": 2.67, "HISS": 2.94, "r²SCAN": 2.55, "RPBE": 2.43}, {"member": "a dangling bond on Si, backed by two O and one Si, at H134, 0.9 Å into the amorphous SiO₂ from interface 1, Si(001) under SiO₂", "note": "In HSE06 the path from the end has to climb at least 1.01 eV out of a well past the top, which is more than its barrier. So no rate is given that way. In HSE06 the path passes a well of at least 1.01 eV, so it is more than one step, and only one of its tops was climbed. In r²SCAN the path from the end has to climb at least 0.89 eV out of a well past the top, which is more than its barrier. So no rate is given that way. In r²SCAN the path passes a well of at least 0.89 eV, so it is more than one step, and only one of its tops was climbed. The two paths differ in whether Si126–Si133 changes, so some of the functionals' spread may come from that.", "HSE06": 3.05, "HISS": 3.3, "r²SCAN": 3.03, "RPBE": 2.89}], "agreement": {"margin": 0.05, "all methods": {"on_each_member's_sign": {"agree": 3, "disagree": 0}, "on_each_pair's_order": {"agree": 3, "disagree": 0}}, "HISS against HSE06": {"on_each_member's_sign": {"agree": 3, "disagree": 0}, "on_each_pair's_order": {"agree": 3, "disagree": 0}, "mean_difference": 0.23, "mean_absolute_difference_as_percent_of_the_mean_size": 7.3, "mean_absolute_difference_in_changes_between_members_as_percent_of_their_mean_size": 9.4}, "r²SCAN against HSE06": {"on_each_member's_sign": {"agree": 3, "disagree": 0}, "on_each_pair's_order": {"agree": 3, "disagree": 0}, "mean_difference": -0.11, "mean_absolute_difference_as_percent_of_the_mean_size": 3.5, "mean_absolute_difference_in_changes_between_members_as_percent_of_their_mean_size": 16.0}, "RPBE against HSE06": {"on_each_member's_sign": {"agree": 3, "disagree": 0}, "on_each_pair's_order": {"agree": 3, "disagree": 0}, "mean_difference": -0.18, "mean_absolute_difference_as_percent_of_the_mean_size": 5.7, "mean_absolute_difference_in_changes_between_members_as_percent_of_their_mean_size": 9.4}}}]}